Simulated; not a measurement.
{"material": "amorphous SiO₂/largely crystalline HfO₂ with an oxide layer of 75% U and 25% Be", "family": "dipole layers between amorphous silica and largely crystalline hafnia", "design": {"dopant": "Be", "codopant": "U", "share": 75}, "added_cations_1e14_per_cm2": {"Be": 1.81, "U": 5.44}, "method": "Learned potentials made this structure. NEP89 quenched the two films, and PET-MAD relaxed them, and then, with every mass set to 25 u, melted the middle of the stack at 5000 K, held it at 3200 K for 4.5 ps, cooled it to 1400 K in 9 ps and then to 100 K, and relaxed it. r²SCAN at 500 eV (PAW, Γ point, dipole correction) then relaxed it for up to 12 steps, towards 0.12 eV/Å. Atoms tagged 0 stayed where the potentials put them, and those tagged 2 moved as one body. The undoped stacks' and crystalline oxides' values were calculated beforehand in the DFT code, with the same PAW files. A threshold shift is the vacuum step of a blank, which is the same stack with a layer of HfO₂, less this stack's.", "check_against_measurements": "This method missed its check: for six elements, differences between mean shifts were 0.32 V off, where 0.25 was allowed and predicting no change gives 0.44. That supports a large change's direction, and not its size. The other quantities are unchecked. No measured shift was compared for Be. No measured shift was compared for U.", "limits": "There is no silicon channel, gate metal or fixed charge, and the layer was put at the interface by hand. The potentials have no explicit long-range electrostatics. PET-MAD's energies favour large dipoles more than r²SCAN's do, so it probably exaggerates differences between layers. The slab's free faces can set its gap. The melt's height is fixed by an assumed volume for each oxide, which the added thickness mostly repeats.", "note": "This is one small glass. Its step scatters from glass to glass by 0.6 to 1.2 V, depending on the layer, so only the mean of many is a prediction. A state's shares are as the DFT code divides it among the atoms, and another division would give other shares.", "zero_of_the_shifts": "The blank only adds HfO₂ to HfO₂, which should shift nothing, yet its vacuum step lies 0.26 ± 0.05 V from that of the stack with no layer, for an unknown cause. So the zero of these shifts is unsure by about that much, and those from the blank were mostly more negative than the measured ones. This layer's mean shift is negative from the blank and positive from the stack with no layer, so the calculation doesn't show which way it moves a threshold.", "threshold_shift_of_all_cells_V": {"mean": -0.044, "standard_error": 0.062, "cells": 123, "mean_from_the_stack_with_no_layer": 0.228}, "r2SCAN": {"vacuum_step_hafnia_less_silica_eV": -2.062, "slab_gap_eV": 1.375, "highest_filled_state_shares": {"Si": 0.03, "O": 0.96, "Hf": 0.0, "U": 0.01, "Be": 0.0}, "lowest_empty_state_shares": {"Si": 0.0, "O": 0.12, "Hf": 0.01, "U": 0.87, "Be": 0.0}, "threshold_shift_V": 0.436, "largest_force_left_eV_per_angstrom": 1.01, "dopants": {"Be": {"effective_coordination_number": 3.82, "oxygen_bond_angstrom": 1.633, "share_of_its_oxygens_on_Si": 0.25, "share_of_its_oxygens_on_Hf": 0.38}, "U": {"effective_coordination_number": 4.69, "oxygen_bond_angstrom": 2.041, "share_of_its_oxygens_on_Si": 0.16, "share_of_its_oxygens_on_Hf": 0.65}}, "Si_O_Si_bridges": 43, "oxygens_on_one_Si": 10, "O_O_bonds": 0}, "structure_from_the_learned_potentials": {"cell_angstrom": [10.5, 10.5, 30.0], "elements": "Si Si O O Si O O Si O Si Si Si O O O O Si Si O O O O Si O O O O O Si O Si O O O O O Si O Si O Si O O O O O O O O O Si O Si Si Si Si O Si O O O O O Si Si O O O O O O Si O O O O O O Hf O O O O O Hf O O Hf O Hf O O Hf O O O Hf Hf O Hf Hf O O Hf O O O O Hf Hf O Hf Hf Hf O O O O Hf O O O O O O O Hf O Hf Hf O O Hf O O O O Hf Hf Hf O Hf O O O U O O O O O O O U Be Be O O O O U U O O O O O O U O O U", "tags": "1001111011100101110100101010010110101001110001111110100011100001001110101122122121122222211111211212222112122221212111122211111121222121212111221111111111111111111111111111", "positions_angstrom": [[9.263, 6.151, 11.701], [10.06, 7.42, 6.456], [2.42, 7.739, 7.594], [3.592, 8.024, 9.891], [8.712, 9.403, 13.345], [0.83, 3.406, 9.726], [6.244, 5.227, 10.58], [6.4, 3.985, 7.002], [5.751, 0.064, 11.034], [7.9, 1.689, 14.418], [8.68, 2.163, 11.458], [7.18, 6.887, 6.149], [9.618, 8.591, 7.507], [4.808, 3.967, 12.706], [2.889, 2.609, 8.518], [0.79, 9.482, 10.109], [1.243, 2.608, 11.123], [7.569, 4.602, 9.832], [6.654, 5.325, 6.059], [2.106, 3.386, 12.21], [2.307, 5.9, 5.798], [6.117, 7.909, 5.419], [4.837, 4.85, 11.33], [0.992, 3.598, 6.992], [4.107, 4.032, 10.161], [8.722, 7.001, 5.59], [10.127, 9.547, 12.538], [6.251, 1.048, 8.566], [8.091, 9.01, 7.872], [7.88, 3.223, 10.569], [3.432, 8.661, 8.444], [2.001, 1.195, 10.689], [3.179, 0.05, 15.864], [0.709, 1.144, 8.44], [10.264, 2.196, 11.648], [4.889, 4.062, 7.571], [0.06, 5.298, 14.415], [2.571, 5.163, 8.272], [4.986, 8.916, 6.044], [10.161, 7.389, 11.198], [1.607, 0.215, 9.445], [8.451, 0.149, 14.353], [0.806, 8.001, 5.551], [0.138, 6.085, 7.216], [6.625, 2.439, 6.421], [7.354, 9.213, 12.488], [8.212, 0.83, 10.681], [7.909, 6.431, 12.527], [8.846, 8.093, 14.327], [8.845, 5.514, 10.25], [3.524, 7.693, 11.468], [2.778, 10.134, 8.437], [0.564, 8.674, 11.502], [1.266, 2.675, 8.327], [3.678, 4.028, 8.638], [6.469, 0.862, 6.941], [3.85, 6.113, 11.678], [5.777, 9.65, 12.419], [8.148, 2.308, 12.96], [7.447, 4.266, 8.201], [7.717, 10.283, 6.885], [4.834, 8.659, 7.65], [3.55, 8.438, 5.357], [6.908, 0.264, 9.898], [1.484, 5.181, 7.047], [7.299, 7.582, 7.635], [5.268, 10.243, 13.845], [7.59, 9.393, 9.343], [6.274, 1.926, 14.56], [5.354, 0.035, 6.016], [4.749, 8.452, 12.15], [2.321, 7.546, 5.979], [8.598, 2.379, 15.674], [1.054, 0.372, 17.473], [3.688, 4.46, 24.592], [6.133, 7.954, 24.64], [0.261, 3.228, 20.215], [6.452, 6.202, 22.827], [7.569, 0.954, 23.107], [2.517, 6.309, 19.015], [3.732, 6.199, 22.631], [2.59, 7.91, 20.998], [0.117, 6.409, 20.089], [8.986, 9.702, 22.631], [7.57, 4.453, 23.113], [8.94, 7.954, 24.588], [3.686, 0.955, 24.582], [2.321, 7.951, 23.109], [6.128, 0.949, 24.632], [6.369, 0.897, 18.898], [4.605, 6.334, 17.287], [5.888, 7.266, 14.405], [8.673, 6.152, 20.4], [0.59, 6.057, 17.429], [8.934, 0.956, 24.584], [9.674, 1.037, 19.513], [4.75, 4.089, 17.285], [10.234, 6.202, 24.216], [7.507, 9.654, 18.899], [2.321, 4.453, 23.114], [4.986, 9.7, 24.211], [6.451, 2.704, 22.825], [1.206, 9.702, 22.829], [8.788, 2.808, 20.305], [5.031, 9.838, 18.628], [6.132, 4.449, 24.643], [8.046, 7.984, 21.022], [8.98, 2.707, 22.631], [4.983, 6.2, 24.219], [2.318, 0.954, 23.112], [3.731, 2.71, 22.633], [2.964, 4.158, 13.899], [7.573, 7.952, 23.113], [3.764, 2.774, 20.438], [1.202, 6.201, 22.822], [2.462, 2.552, 18.95], [7.771, 4.444, 21.052], [7.663, 2.519, 18.593], [8.834, 9.78, 20.413], [8.938, 4.46, 24.589], [3.734, 9.7, 22.627], [1.201, 2.702, 22.822], [2.398, 1.045, 21.019], [4.332, 3.354, 15.203], [2.639, 4.451, 21.036], [4.98, 7.763, 20.1], [2.585, 6.397, 16.453], [7.095, 6.658, 19.025], [10.233, 9.701, 24.218], [8.459, 3.736, 17.07], [0.883, 7.95, 24.639], [0.877, 0.954, 24.641], [4.983, 2.702, 24.218], [4.978, 1.096, 20.429], [0.881, 4.45, 24.639], [0.321, 9.485, 20.302], [3.69, 7.953, 24.581], [1.256, 7.953, 19.214], [10.232, 2.703, 24.216], [3.807, 6.113, 20.469], [9.932, 8.399, 18.228], [4.045, 9.558, 20.422], [6.457, 9.701, 22.819], [8.98, 6.204, 22.631], [1.959, 8.268, 17.146], [1.22, 0.859, 19.304], [10.19, 5.35, 12.812], [6.79, 4.382, 14.143], [2.053, 8.183, 12.015], [9.072, 4.697, 18.897], [0.678, 6.699, 15.018], [0.518, 9.427, 15.501], [7.681, 1.008, 20.925], [9.859, 8.126, 16.249], [1.795, 9.778, 16.491], [5.596, 3.331, 14.089], [5.015, 2.083, 17.715], [0.055, 3.296, 17.472], [3.222, 5.944, 14.653], [1.108, 4.126, 14.671], [6.095, 7.864, 17.97], [7.302, 6.166, 14.568], [6.706, 0.467, 16.675], [5.41, 8.711, 16.464], [6.669, 4.594, 16.789], [4.703, 4.364, 19.494], [2.725, 4.508, 17.176], [2.55, 9.682, 19.168], [0.891, 4.546, 18.692], [8.032, 7.351, 16.632], [9.139, 5.134, 15.293], [5.026, 0.492, 15.86]]}, "structure_after_r2SCAN": {"cell_angstrom": [10.5, 10.5, 30.0], "elements": "Si Si O O Si O O Si O Si Si Si O O O O Si Si O O O O Si O O O O O Si O Si O O O O O Si O Si O Si O O O O O O O O O Si O Si Si Si Si O Si O O O O O Si Si O O O O O O Si O O O O O O Hf O O O O O Hf O O Hf O Hf O O Hf O O O Hf Hf O Hf Hf O O Hf O O O O Hf Hf O Hf Hf Hf O O O O Hf O O O O O O O Hf O Hf Hf O O Hf O O O O Hf Hf Hf O Hf O O O U O O O O O O O U Be Be O O O O U U O O O O O O U O O U", "tags": "1001111011100101110100101010010110101001110001111110100011100001001110101122122121122222211111211212222112122221212111122211111121222121212111221111111111111111111111111111", "positions_angstrom": [[9.368, 6.16, 11.494], [10.06, 7.42, 6.456], [2.42, 7.739, 7.594], [3.65, 8.014, 9.878], [8.687, 9.547, 13.159], [0.894, 3.352, 9.796], [6.383, 4.87, 10.74], [6.4, 3.985, 7.002], [5.634, 0.005, 10.903], [8.048, 2.018, 14.069], [8.856, 2.236, 11.346], [7.18, 6.887, 6.149], [9.618, 8.591, 7.507], [4.707, 3.875, 12.707], [2.889, 2.609, 8.518], [0.823, 9.489, 10.061], [1.33, 2.478, 11.139], [7.682, 4.542, 9.776], [6.654, 5.325, 6.059], [2.118, 3.23, 12.314], [2.307, 5.9, 5.798], [6.117, 7.909, 5.419], [4.867, 4.766, 11.344], [0.992, 3.598, 6.992], [4.09, 4.037, 10.161], [8.722, 7.001, 5.59], [10.101, 9.41, 12.382], [6.251, 1.048, 8.566], [8.091, 9.01, 7.872], [8.5, 3.251, 10.205], [3.432, 8.661, 8.444], [2.171, 1.146, 10.648], [3.344, 0.192, 15.521], [0.709, 1.144, 8.44], [10.4, 1.82, 11.596], [4.889, 4.062, 7.571], [0.034, 5.32, 14.013], [2.571, 5.163, 8.272], [4.986, 8.916, 6.044], [10.413, 7.26, 11.003], [1.638, 0.219, 9.419], [8.544, 0.506, 13.834], [0.806, 8.001, 5.551], [0.138, 6.085, 7.216], [6.625, 2.439, 6.421], [7.295, 9.207, 12.393], [7.974, 0.957, 10.882], [8.213, 6.615, 12.548], [8.665, 8.464, 14.399], [8.718, 5.743, 10.073], [3.57, 7.678, 11.444], [2.778, 10.134, 8.437], [0.642, 8.618, 11.405], [1.266, 2.675, 8.327], [3.678, 4.028, 8.638], [6.469, 0.862, 6.941], [4.024, 6.132, 11.632], [5.746, 9.686, 12.311], [8.371, 2.894, 12.746], [7.447, 4.266, 8.201], [7.717, 10.283, 6.885], [4.834, 8.659, 7.65], [3.55, 8.438, 5.357], [6.878, 0.282, 9.891], [1.484, 5.181, 7.047], [7.299, 7.582, 7.635], [5.334, 10.418, 13.714], [7.697, 9.472, 9.364], [6.425, 2.097, 14.184], [5.354, 0.035, 6.016], [4.693, 8.506, 12.208], [2.321, 7.546, 5.979], [8.765, 2.593, 15.38], [1.32, 0.723, 17.023], [3.974, 4.741, 24.172], [6.419, 8.235, 24.219], [0.562, 3.41, 19.872], [6.738, 6.483, 22.407], [7.855, 1.235, 22.687], [2.823, 6.664, 18.57], [4.018, 6.48, 22.211], [2.816, 8.224, 20.581], [0.428, 6.663, 19.655], [9.272, 9.983, 22.21], [7.856, 4.734, 22.693], [9.226, 8.235, 24.168], [3.972, 1.236, 24.162], [2.607, 8.232, 22.689], [6.414, 1.23, 24.212], [6.646, 1.192, 18.735], [4.979, 6.638, 16.964], [5.71, 7.252, 14.233], [8.966, 6.415, 20.022], [0.923, 6.256, 16.933], [9.22, 1.237, 24.164], [9.93, 1.281, 19.078], [5.088, 4.356, 17.144], [10.52, 6.483, 23.796], [7.76, 9.904, 18.532], [2.607, 4.734, 22.693], [5.272, 9.981, 23.791], [6.737, 2.985, 22.405], [1.492, 9.984, 22.409], [9.099, 3.067, 19.965], [5.273, 10.204, 18.224], [6.418, 4.73, 24.223], [8.368, 8.26, 20.613], [9.266, 2.988, 22.211], [5.269, 6.482, 23.799], [2.604, 1.235, 22.691], [4.017, 2.991, 22.212], [2.96, 4.007, 13.982], [7.859, 8.233, 22.692], [4.132, 3.01, 19.937], [1.488, 6.482, 22.402], [2.669, 2.864, 18.559], [8.076, 4.711, 20.646], [7.953, 2.776, 18.296], [9.151, 10.033, 20.023], [9.224, 4.741, 24.169], [4.02, 9.981, 22.206], [1.487, 2.984, 22.402], [2.722, 1.283, 20.562], [4.481, 3.238, 15.244], [2.899, 4.711, 20.563], [5.234, 8.118, 19.734], [3.108, 6.668, 16.281], [7.294, 6.835, 18.818], [10.519, 9.982, 23.798], [8.728, 3.945, 16.764], [1.169, 8.231, 24.219], [1.163, 1.235, 24.22], [5.269, 2.983, 23.798], [5.282, 1.245, 20.298], [1.167, 4.731, 24.219], [0.615, 9.768, 19.926], [3.976, 8.234, 24.161], [1.506, 8.248, 18.817], [10.518, 2.984, 23.796], [4.079, 6.432, 20.095], [10.188, 8.666, 17.812], [4.242, 9.888, 20.041], [6.743, 9.982, 22.399], [9.266, 6.485, 22.21], [2.155, 8.483, 16.686], [1.462, 1.144, 18.869], [10.213, 5.079, 12.432], [6.618, 4.704, 14.014], [2.111, 8.172, 11.99], [9.416, 4.946, 18.538], [0.51, 6.896, 14.275], [0.536, 9.595, 15.247], [7.973, 1.264, 20.52], [10.222, 7.977, 15.903], [1.849, 9.995, 16.055], [5.65, 3.464, 13.958], [5.154, 2.596, 18.139], [0.388, 3.528, 17.165], [3.238, 5.894, 14.465], [1.062, 4.246, 14.589], [6.535, 8.208, 17.72], [7.296, 6.452, 14.457], [6.739, 1.108, 16.509], [6.021, 9.093, 16.112], [6.937, 4.758, 16.566], [5.03, 4.818, 19.244], [3.056, 4.761, 16.952], [2.79, 9.969, 18.682], [1.22, 4.772, 18.374], [8.16, 7.416, 16.529], [9.194, 5.356, 15.033], [5.153, 0.726, 15.613]]}, "run_times": ["melt and quench of 2 cells with the learned potential PET-MAD, 64 runs (172 atoms): 2,895 to 4,950 s each on 4 vCPUs (AMD EPYC, Intel Xeon).", "r²SCAN relaxation, 128 runs (172 atoms): 465 to 4,455 s each on 16 vCPUs (AMD EPYC, Intel Xeon).", "HSE06 single point, 4 runs (172 atoms): 569 to 924 s each on 16 vCPUs (AMD EPYC)."]}